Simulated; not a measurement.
{"formula": "Ba2CaB6O12", "space_group": "R-3", "property": "Seebeck coefficient against doping and temperature", "of": {"carriers": "holes"}, "method": {"name": "Boltzmann equation at a constant relaxation time, on r²SCAN's bands with spin–orbit coupling", "program": "The DFT code and BoltzTraP2 26.3.1"}, "notes": ["BoltzTraP2 interpolated the bands from 135 k-points that symmetry leaves distinct, and misses further points near the edges by about 1 meV.", "Each mass is that of one parabolic band with as many holes and the same conductivity or Seebeck coefficient.", "The values without an axis are for grains of all orientations side by side.", "While one sign of carrier conducts, the coefficient depends on how the relaxation time changes with energy, and not on its length. The second set of values has scattering in proportion to the density of states, which in doped crystals missed measurements by more, nearly always falling short, and sometimes had the wrong sign.", "The highest power factor is sought among the dopings of 10¹⁷ to 10²¹ per cm³ that give the coefficient the carriers' own sign, and leave the Fermi level within 0.5 eV of the gap.", "Doping only moves the Fermi level in the static crystal's bands, which is crude at 10²¹ per cm³. Phonon drag and polarons are left out, and whether the crystal can be so doped or so heated isn't calculated.", "The remaining notes are on the crystal's structure and ground state.", "The gap in r²SCAN is typically 20 to 30% too narrow, by our tests."], "caution": "Some of these results are doubtful; see the notes after them.", "structure": {"cell": {"a": 7.174, "c": 17.61}, "sites": [["Ba", "6c", 0, 0, 0.2084], ["Ca", "3a", 0, 0, 0], ["B", "18f", 0.0462, 0.218, 0.5839], ["O", "18f", 0.0009, 0.25, 0.9131], ["O", "18f", 0.0442, 0.2104, 0.4142]], "relaxed_in": "r²SCAN", "starting_structure": "a measured one from the Crystallography Open Database"}, "values": {"net_doping_per_cm3": [1e+18, 1e+19, 1e+20, 1e+21], "seebeck_coefficient_microvolt_per_K": {"300 K": [731, 532, 334, 131], "600 K": [768, 569, 370, 167], "900 K": [789, 590, 391, 189]}, "seebeck_coefficient_with_scattering_by_density_of_states_microvolt_per_K": {"300 K": [723, 525, 326, 128], "600 K": [767, 568, 370, 168], "900 K": [789, 590, 392, 190]}, "seebeck_coefficient_by_axis_microvolt_per_K": {"a": {"300 K": [731, 532, 334, 132], "600 K": [768, 570, 371, 168], "900 K": [788, 590, 391, 189]}, "c": {"300 K": [731, 532, 333, 127], "600 K": [764, 566, 366, 163], "900 K": [792, 594, 395, 196]}}, "conductivity_over_relaxation_time_1e18_per_ohm_m_s": {"300 K": [0.0088, 0.088, 0.88, 8.2], "600 K": [0.0068, 0.068, 0.67, 6.1], "900 K": [0.0052, 0.052, 0.51, 4.7]}, "conductivity_over_relaxation_time_by_axis_1e18_per_ohm_m_s": {"a": {"300 K": [0.013, 0.13, 1.3, 12], "600 K": [0.0097, 0.097, 0.96, 8.8], "900 K": [0.0074, 0.074, 0.73, 6.7]}, "c": {"300 K": [0.0013, 0.013, 0.13, 1.2], "600 K": [0.00099, 0.0099, 0.098, 0.88], "900 K": [0.00075, 0.0075, 0.075, 0.68]}}, "fermi_level_below_the_valence_band_top_eV": {"300 K": [-0.17, -0.11, -0.05, 0.02], "600 K": [-0.38, -0.26, -0.14, -0.01], "900 K": [-0.61, -0.43, -0.25, -0.06]}, "conductivity_mass_in_electron_masses": {"300 K": [3.2, 3.2, 3.2, 3.4], "600 K": [4.1, 4.2, 4.2, 4.6], "900 K": [5.4, 5.4, 5.5, 6.0]}, "seebeck_mass_in_electron_masses": {"300 K": [6.3, 6.3, 6.2, 5.1], "600 K": [4.2, 4.2, 4.1, 3.6], "900 K": [3.3, 3.3, 3.2, 2.9]}, "highest_power_factor_over_relaxation_time_1e10_W_per_m_K2_s": {"300 K": 16, "600 K": 18, "900 K": 17}, "doping_at_that_power_factor_per_cm3": {"300 K": 5e+20, "600 K": 7e+20, "900 K": 9e+20}, "seebeck_coefficient_at_that_power_factor_microvolt_per_K": {"300 K": 186, "600 K": 195, "900 K": 196}, "gap_of_these_bands_eV": 5.71}, "ground_state": {"method": "r²SCAN", "program": "dft", "energy_above_hull_meV_per_atom": 0, "magnetic_order": "none"}, "notes_on_the_results": {"notes": ["The bands have a gap of 5.71 eV, against a gap of 5.71 eV without spin–orbit coupling.", "Within 0.3 eV of their top, the valence bands have maxima at a point near k = (0.62, −0.37, 0.43) (2 valleys), at a point near k = (0.53, −0.08, 0.07) (6 valleys, 0.19 eV lower) and at the zone-boundary point k = (0, 0, 1.5) (one valley, 0.24 eV lower). Here k is in the reciprocal axes of the conventional cell. Valleys with a barrier of under 15 meV between them count as one."], "on_the_method": {"known_error": "In our only tests with gaps over 1 eV in r²SCAN, on three oxides and TiCoSb, whose gaps reach 2.2 eV, it fell short of all 14 measured coefficients, typically by a third."}}, "run_times": {"this_property": ["r²SCAN+SOC single point with band energies, 3 runs (21 atoms, 50 k-points): from 15 s (bands at 30 k-points) to 50 s (bands at 117 k-points) on 16 vCPUs (AMD EPYC), summing to 85 s.", "BoltzTraP2, band interpolation and Boltzmann transport (21 atoms, 13 bands, 135 irreducible k-points): 7 s on 4 vCPUs (Intel Xeon).", "BoltzTraP2, band interpolation and search for valleys (21 atoms, 13 bands, 135 irreducible k-points): 2 s on 4 vCPUs (Intel Xeon).", "Together these used 23 vCPU-minutes."]}}